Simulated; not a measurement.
{"layers_of": "MoCp", "formula": "MoC5H5", "series": "Only the coverage changes.", "abbreviations": {"Cp": "cyclopentadienyl, C5H5"}, "face": "tetragonal MoSi₂(110)", "about": "Part of a network of reactions for the thermal atomic layer deposition of MoSi2 on itself. The slab was cut from the crystal at rev-vdW-DF2's lattice (a = 3.215, c = 7.867 Å), and is 6.8 Å thick, with its lowest 50% of atoms held and Mo and Si outermost. In rev-vdW-DF2 its surface energy is 8% above that of the lowest face that was tried, (112), at chemical potentials midway between those of the film's equilibria with its two neighbouring solids. In rev-vdW-DF2's tests of this slab with Cl, CO and an adatom, a finer k-mesh than the energies' moved an energy of adsorption by up to 0.005 eV (0.2%), a wider cell (where the site was the same) by 0.007 eV (0.3%), and more held layers by 0.04 eV (2.1%), where the percentages are of those energies' mean size. The film is taken to be this form of the crystal, though it may grow in another, or be amorphous.", "method": "Plane-wave PAW DFT in our DFT code. rev-vdW-DF2 made the structures and vibrations, from starts that learned potentials proposed, and r²SCAN+rVV10, optB88-vdW and RPBE are single points on those structures. optB88-vdW is close kin to rev-vdW-DF2, so their agreement shows little. RPBE has no dispersion, so it binds large fragments too weakly, to the slab and to each other. A star marks what is adsorbed. Energies are electronic, with no zero-point energy unless they say so. PET-MAD ran with D3 dispersion. The slab is Mo36Si72, with its lowest 54 atoms held, in a cell of 1.61 nm² by 27.5 Å, with a dipole correction. Its k-mesh is 2×2 shifted for structures and 3×3 shifted for energies, which are extrapolated from a Gaussian smearing of 0.2 eV. Each energy had a search for lower electronic states. rev-vdW-DF2's also tested for a magnet, and the other methods have spin only where it found one. Each layer is the lowest that was found with every copy whole and touching the slab, and with no atom of the slab over about 1.8 Å from its site. It has to repeat with the cell, so an order that doesn't fit is missed. Copies may not come within bonding distance, of about 1.25 single bonds, except by metal, Si or B atoms, or as bare P. Nothing here tests a layer against breaking up, or against a compound of the film. The cell holds only a few copies, and some counts can't pack evenly in it. So where the binding jumps, and by how much, depends on the cell as well as on the ligand. ", "known_errors": ["Against 9 binding energies of H, O and small molecules on Ru, Rh and Ir, derived from measurements, the mean absolute error was 0.33 eV (29% of the mean size) in rev-vdW-DF2, 0.49 (43%) in r²SCAN+rVV10, 0.33 (29%) in optB88-vdW and 0.29 (25%) in RPBE. In rev-vdW-DF2, all of them were too strong. RPBE's error is mostly that of NH₃ and two alkanes, which it binds too weakly or not at all. In rev-vdW-DF2, 7 differences between them of over 0.2 eV (0.61 on average) were 25% off, and 100% had the right sign. So rev-vdW-DF2 missed our pass mark (0.2 eV and 25%, with differences under 50% off and 85% right in sign). Trends between faces are barely tested. No measured case had a halogen, a precursor or a large ligand, or was on Mo or a compound.", "Against the 7 densest layers seen in vacuum on Ru and Rh, the mean absolute error was 0.10 of a layer (17% of the mean size) in rev-vdW-DF2, 0.14 (23%) in r²SCAN+rVV10, 0.10 (17%) in optB88-vdW and 0.08 (14%) in RPBE. Ours end where one more molecule binds by under 30 kT, partly at assumed temperatures, and Cl's and Br's were 56% and 31% too dense in rev-vdW-DF2, though slow sticking may limit the measured ones. Against 2 measured falls of binding with coverage on Ru, the mean absolute error was 0.18 eV (41% of the mean size) in rev-vdW-DF2, 0.15 (34%) in r²SCAN+rVV10, 0.18 (40%) in optB88-vdW and 0.07 (16%) in RPBE. So rev-vdW-DF2 met our pass mark (20% in the layers, and 0.2 eV and 50% in the falls). No measured case was of a large ligand, or on Mo or a compound.", "For 42 random fragments and faces, a search twice as long from another seed differed by 0.010 eV a copy on average over 216 counts (4% of their mean change with coverage), and 0.24 at worst, where no atom of the slab had moved by over 0.8 Å. Where one had, it was 0.037 eV a copy on average over 69 counts (11% of their mean change with coverage), and 0.23 at worst.", "In 54 random cases with no spin in the narrower cells, VASP's r²SCAN+rVV10 gave the changes in a copy's mean energy with coverage within 0.011 eV of this program's on average (2.4% of their mean size), and 0.05 eV at worst."], "search": "At each count the learned potential PET-MAD began 80 to 112 relaxations, of ordered and random arrangements and of changes to the lowest. Another learned potential also ranked the lowest, with short anneals. DFT relaxed up to 5 of each count, and a lower one may exist.", "reaction": "Mo(solid) + 5 CH4(g) → Mo(Cp)* + 7.5 H2(g)", "how_to_read": "A further copy's energy is the mean for those added since the row before. Structures have z from the clean slab's highest atom, and leave out H. Distances between copies leave out H.", "clean_face_in_rev-vdW-DF2": {"sides_Å": [[13.63, 0.0], [-6.8, 11.81]], "repeats_of_its_smallest_cell": 9, "work_function_eV": 4.45, "highest_atoms_Å": "Si -3.42 7.22 -2.26; Si -1.15 3.29 -2.26; Si 1.13 7.23 -2.26; Si -5.68 11.16 -2.26; Si 3.40 3.29 -2.26; Si 5.67 7.23 -2.26; Si -1.14 11.16 -2.26; Si 7.94 3.29 -2.26; Si 3.40 11.16 -2.26; Si -1.11 8.52 -2.26; Si 1.15 4.58 -2.26; Si 3.43 8.52 -2.26; Si 3.42 0.65 -2.26; Si 5.70 4.58 -2.26; Si 7.97 8.52 -2.26; Si 7.97 0.65 -2.26; Si 10.24 4.58 -2.26; Si 12.51 0.65 -2.26; Mo -3.40 9.84 -2.31; Mo -1.13 5.90 -2.31; Mo 1.14 9.84 -2.31; Mo 1.14 1.97 -2.31; Mo 3.41 5.90 -2.31; Mo 5.69 9.84 -2.31; Mo 5.68 1.97 -2.31; Mo 7.96 5.90 -2.31; Mo 10.22 1.97 -2.31; Si -2.30 9.20 0.00; Si -0.03 5.27 0.00; Si 2.25 9.21 0.00; Si 2.24 1.33 0.00; Si 4.51 5.27 0.00; Si 6.79 9.20 0.00; Si 6.78 1.33 0.00; Si 9.06 5.27 0.00; Si 11.33 1.33 0.00; Si -2.23 6.54 0.00; Si 0.04 2.60 0.00; Si 2.31 6.54 0.00; Si -4.50 10.48 0.00; Si 4.58 2.60 0.00; Si 6.85 6.54 0.00; Si 0.04 10.48 0.00; Si 9.12 2.60 0.00; Si 4.59 10.48 0.00; Mo -4.54 7.87 -0.11; Mo -2.27 3.94 -0.11; Mo 0.01 7.87 -0.11; Mo 0.00 0.00 -0.11; Mo 2.27 3.94 -0.11; Mo 4.55 7.87 -0.11; Mo 4.54 0.00 -0.11; Mo 6.82 3.94 -0.11; Mo 9.09 0.00 -0.11"}, "layers": [{"copies": 1, "per_nm²": 0.6, "each_further_copy_eV": {"rev-vdW-DF2": 5.02, "r²SCAN+rVV10": 5.67, "optB88-vdW": 4.94, "RPBE": 6.2, "range": "1.26 eV, 23% of their mean size (0.73 eV without RPBE)", "signs": "agree"}, "in_rev-vdW-DF2": {"copies_by_their_bonds": {"Mo to 1 Mo and 3 Si": 1}, "bonds_to_the_slab_Å": {"Mo–Mo": "2.50", "Mo–Si": "2.37 to 2.88"}, "mean_bader_charge_e": 0.17, "work_function_eV": 4.17, "largest_move_of_a_slab_atom_Å": 0.41, "structure_Å": "Mo 10.66 8.49 1.73; C 9.43 8.84 3.69; C 10.79 9.13 4.03; C 11.54 7.95 3.87; C 10.66 6.91 3.43; C 9.33 7.45 3.35"}}, {"copies": 2, "per_nm²": 1.2, "each_further_copy_eV": {"rev-vdW-DF2": 4.45, "r²SCAN+rVV10": 5.03, "optB88-vdW": 4.48, "RPBE": 6.17, "range": "1.72 eV, 34% of their mean size (0.58 eV without RPBE)", "signs": "agree"}, "mean_of_all_copies_eV": {"rev-vdW-DF2": 4.74, "r²SCAN+rVV10": 5.35, "optB88-vdW": 4.71, "RPBE": 6.19}, "in_rev-vdW-DF2": {"copies_by_their_bonds": {"C to 1 Mo; H to 1 Mo; Mo to 2 Mo and 2 Si": 2}, "bonds_to_the_slab_Å": {"C–Mo": "2.57", "H–Mo": "2.13", "Mo–Mo": "2.61 to 3.18", "Mo–Si": "2.37 to 2.39"}, "to_the_nearest_other_copy_Å": "3.24", "contacts_of_bonding_length_between_copies": {"Mo–Mo": 1}, "mean_bader_charge_e": -0.06, "work_function_eV": 3.88, "largest_move_of_a_slab_atom_Å": 0.3, "structure_Å": "Mo 9.44 3.85 1.82; C 8.85 3.21 4.04; C 7.85 2.78 3.12; C 7.28 3.96 2.53; C 7.94 5.11 3.10; C 8.91 4.63 4.02; Mo -1.39 2.23 1.82; C -0.21 0.41 2.53; C 0.44 1.56 3.11; C -0.47 2.15 4.03; C -1.66 1.38 4.03; C -1.53 0.31 3.11"}}, {"copies": 3, "per_nm²": 1.9, "each_further_copy_eV": {"rev-vdW-DF2": 4.49, "r²SCAN+rVV10": 5.19, "optB88-vdW": 4.45, "RPBE": 6.0, "range": "1.55 eV, 31% of their mean size (0.74 eV without RPBE)", "signs": "agree"}, "mean_of_all_copies_eV": {"rev-vdW-DF2": 4.65, "r²SCAN+rVV10": 5.3, "optB88-vdW": 4.62, "RPBE": 6.12}, "in_rev-vdW-DF2": {"copies_by_their_bonds": {"C to 1 Mo; H to 1 Mo; Mo to 2 Mo and 2 Si": 2, "Mo to 1 Mo and 2 Si": 1}, "bonds_to_the_slab_Å": {"C–Mo": "2.56", "H–Mo": "2.09", "Mo–Mo": "2.54 to 3.26", "Mo–Si": "2.41 to 2.61"}, "to_the_nearest_other_copy_Å": "2.87", "contacts_of_bonding_length_between_copies": {"Mo–Mo": 3}, "mean_bader_charge_e": 0.02, "work_function_eV": 3.8, "largest_move_of_a_slab_atom_Å": 0.26, "structure_Å": "Mo 9.46 3.85 1.92; C 8.73 3.02 4.06; C 7.78 2.66 3.07; C 7.24 3.87 2.51; C 7.87 4.98 3.19; C 8.78 4.44 4.14; Mo 12.26 2.26 1.92; C 13.37 0.34 2.51; C 14.05 1.44 3.16; C 13.16 1.98 4.12; C 11.94 1.25 4.08; C 12.06 0.23 3.10; Mo -1.60 5.12 2.10; C -0.18 5.28 4.00; C -0.02 6.50 3.29; C -1.26 7.18 3.30; C -2.20 6.39 4.02; C -1.52 5.21 4.46"}}, {"copies": 4, "per_nm²": 2.5, "each_further_copy_eV": {"rev-vdW-DF2": 5.26, "r²SCAN+rVV10": 5.94, "optB88-vdW": 5.14, "RPBE": 6.81, "range": "1.67 eV, 29% of their mean size (0.80 eV without RPBE)", "signs": "agree"}, "mean_of_all_copies_eV": {"rev-vdW-DF2": 4.81, "r²SCAN+rVV10": 5.46, "optB88-vdW": 4.75, "RPBE": 6.3}, "in_rev-vdW-DF2": {"copies_by_their_bonds": {"C to 1 Mo; H to 1 Mo; Mo to 2 Mo and 2 Si": 2, "Mo to 1 Mo and 2 Si": 1, "Mo to 1 Mo and 3 Si": 1}, "bonds_to_the_slab_Å": {"C–Mo": "2.58 to 2.61", "H–Mo": "2.09 to 2.12", "Mo–Mo": "2.48 to 3.28", "Mo–Si": "2.38 to 2.83"}, "to_the_nearest_other_copy_Å": "2.79 to 3.38", "contacts_of_bonding_length_between_copies": {"Mo–Mo": 3}, "mean_bader_charge_e": 0.04, "work_function_eV": 3.73, "largest_move_of_a_slab_atom_Å": 0.37, "structure_Å": "Mo 9.51 3.95 1.92; C 8.87 3.33 4.13; C 7.92 2.84 3.19; C 7.31 3.98 2.55; C 7.91 5.17 3.11; C 8.87 4.75 4.08; Mo 12.14 2.15 1.92; C 13.26 0.23 2.53; C 13.80 1.33 3.30; C 12.78 1.76 4.20; C 11.62 0.97 3.97; C 11.91 0.02 2.97; Mo -1.40 4.93 2.10; C -0.04 4.80 4.07; C 0.43 5.90 3.30; C -0.60 6.87 3.24; C -1.73 6.36 3.95; C -1.38 5.09 4.47; Mo -2.16 10.21 1.76; C -3.30 11.19 3.53; C -2.76 9.98 4.07; C -1.35 10.07 4.02; C -1.00 11.33 3.44; C -2.21 12.05 3.17"}}, {"copies": 5, "per_nm²": 3.1, "each_further_copy_eV": {"rev-vdW-DF2": 5.47, "r²SCAN+rVV10": 6.04, "optB88-vdW": 5.42, "RPBE": 7.45, "range": "2.03 eV, 33% of their mean size (0.62 eV without RPBE)", "signs": "agree"}, "mean_of_all_copies_eV": {"rev-vdW-DF2": 4.94, "r²SCAN+rVV10": 5.58, "optB88-vdW": 4.89, "RPBE": 6.53}, "in_rev-vdW-DF2": {"copies_by_their_bonds": {"Mo to 2 Mo and 2 Si": 3, "C to 1 Mo; H to 1 Mo; Mo to 2 Mo and 2 Si": 2}, "bonds_to_the_slab_Å": {"C–Mo": "2.50 to 2.67", "H–Mo": "2.08 to 2.16", "Mo–Mo": "2.60 to 3.38", "Mo–Si": "2.40 to 2.54"}, "to_the_nearest_other_copy_Å": "2.55 to 3.21", "contacts_of_bonding_length_between_copies": {"Mo–Mo": 3}, "mean_bader_charge_e": 0.01, "work_function_eV": 3.57, "largest_move_of_a_slab_atom_Å": 0.29, "structure_Å": "Mo 1.13 5.81 1.92; C 1.14 6.66 4.21; C 1.21 7.71 3.25; C -0.01 7.66 2.48; C -0.83 6.61 3.02; C -0.10 5.97 4.04; Mo 3.67 5.98 2.00; C 3.80 4.97 4.16; C 4.48 6.23 4.20; C 5.63 6.15 3.36; C 5.65 4.85 2.80; C 4.50 4.13 3.26; Mo 7.32 -0.05 1.90; C 6.85 -1.05 4.01; C 7.21 0.32 4.20; C 6.22 1.13 3.56; C 5.25 0.25 2.99; C 5.65 -1.09 3.26; Mo -8.52 11.70 1.94; C -7.96 11.72 4.26; C -6.88 11.06 3.61; C -7.38 9.86 3.06; C -8.78 9.80 3.32; C -9.14 10.93 4.10; Mo 9.97 1.75 1.99; C 9.25 2.97 3.94; C 10.46 2.31 4.28; C 11.50 2.81 3.43; C 10.91 3.78 2.55; C 9.51 3.88 2.89"}}, {"copies": 6, "per_nm²": 3.7, "each_further_copy_eV": {"rev-vdW-DF2": 5.07, "r²SCAN+rVV10": 5.76, "optB88-vdW": 4.99, "RPBE": 7.5, "range": "2.51 eV, 43% of their mean size (0.77 eV without RPBE)", "signs": "agree"}, "mean_of_all_copies_eV": {"rev-vdW-DF2": 4.96, "r²SCAN+rVV10": 5.61, "optB88-vdW": 4.91, "RPBE": 6.69}, "in_rev-vdW-DF2": {"copies_by_their_bonds": {"Mo to 1 Mo and 2 Si": 4, "C to 1 Mo; H to 1 Mo; Mo to 2 Mo and 2 Si": 2}, "bonds_to_the_slab_Å": {"C–Mo": "2.54 to 2.57", "H–Mo": "2.05 to 2.07", "Mo–Mo": "2.58 to 3.28", "Mo–Si": "2.38 to 2.71"}, "to_the_nearest_other_copy_Å": "2.78 to 2.85", "contacts_of_bonding_length_between_copies": {"Mo–Mo": 6}, "mean_bader_charge_e": 0.05, "work_function_eV": 3.64, "largest_move_of_a_slab_atom_Å": 0.37, "structure_Å": "Mo 10.26 5.39 1.90; C 10.40 6.33 4.08; C 10.25 7.33 3.07; C 8.96 7.16 2.47; C 8.33 6.03 3.08; C 9.22 5.54 4.08; Mo -0.41 4.32 1.86; C 0.30 5.30 3.96; C 1.23 5.65 2.94; C 1.79 4.44 2.43; C 1.20 3.35 3.14; C 0.30 3.89 4.10; Mo -3.92 11.46 2.06; C -4.06 11.15 4.45; C -4.70 10.03 3.86; C -5.82 10.49 3.14; C -5.89 11.91 3.28; C -4.80 12.31 4.11; Mo 10.93 2.69 2.09; C 9.57 2.37 3.99; C 10.87 2.63 4.50; C 11.72 1.57 4.09; C 10.95 0.65 3.32; C 9.62 1.14 3.26; Mo 5.12 1.42 2.09; C 6.42 1.84 4.01; C 5.08 1.79 4.47; C 4.37 2.88 3.89; C 5.28 3.61 3.09; C 6.55 2.98 3.16; Mo -1.10 10.46 2.09; C 0.69 9.17 3.08; C -0.53 8.50 3.31; C -1.33 9.33 4.15; C -0.60 10.52 4.41; C 0.65 10.42 3.75"}}, {"copies": 7, "per_nm²": 4.3, "each_further_copy_eV": {"rev-vdW-DF2": 5.74, "r²SCAN+rVV10": 6.4, "optB88-vdW": 5.63, "RPBE": 7.89, "range": "2.26 eV, 35% of their mean size (0.77 eV without RPBE)", "signs": "agree"}, "mean_of_all_copies_eV": {"rev-vdW-DF2": 5.07, "r²SCAN+rVV10": 5.72, "optB88-vdW": 5.01, "RPBE": 6.86}, "in_rev-vdW-DF2": {"copies_by_their_bonds": {"Mo to 1 Mo and 2 Si": 4, "C to 1 Mo; H to 1 Mo; Mo to 2 Mo and 2 Si": 2, "Mo to 1 Mo and 3 Si": 1}, "bonds_to_the_slab_Å": {"C–Mo": "2.51 to 2.54", "H–Mo": "2.02 to 2.04", "Mo–Mo": "2.45 to 3.29", "Mo–Si": "2.38 to 2.83"}, "to_the_nearest_other_copy_Å": "2.73 to 3.10", "contacts_of_bonding_length_between_copies": {"Mo–Mo": 6}, "mean_bader_charge_e": 0.05, "work_function_eV": 3.62, "largest_move_of_a_slab_atom_Å": 0.28, "structure_Å": "Mo 0.71 11.62 2.11; C 0.58 11.32 4.53; C -0.14 12.49 4.20; C -1.23 12.11 3.35; C -1.16 10.70 3.18; C -0.05 10.22 3.91; Mo 3.35 10.47 2.07; C 3.87 10.61 4.41; C 5.10 10.50 3.70; C 5.12 9.24 3.07; C 3.91 8.56 3.37; C 3.14 9.41 4.21; Mo 9.72 1.49 2.10; C 9.66 1.96 4.45; C 11.01 1.92 4.03; C 11.21 3.01 3.13; C 9.98 3.70 3.00; C 9.01 3.05 3.81; Mo 1.18 5.49 1.92; C 1.28 6.49 4.08; C 1.12 7.46 3.06; C -0.14 7.25 2.42; C -0.76 6.11 3.05; C 0.12 5.67 4.08; Mo 1.79 2.84 2.14; C 1.82 2.82 4.57; C 2.67 1.78 4.11; C 1.88 0.86 3.37; C 0.53 1.32 3.39; C 0.51 2.54 4.13; Mo 9.05 9.31 1.82; C 10.32 8.41 3.59; C 9.74 9.60 4.13; C 8.34 9.43 4.17; C 8.04 8.13 3.66; C 9.27 7.48 3.33; Mo 4.12 4.33 1.87; C 4.90 3.99 4.11; C 4.83 5.39 3.92; C 5.71 5.75 2.86; C 6.33 4.55 2.38; C 5.80 3.46 3.15"}}, {"copies": 8, "per_nm²": 5.0, "each_further_copy_eV": {"rev-vdW-DF2": 10.43, "r²SCAN+rVV10": 11.28, "optB88-vdW": 10.29, "RPBE": 12.08, "range": "1.79 eV, 16% of their mean size (0.99 eV without RPBE)", "signs": "agree"}, "mean_of_all_copies_eV": {"rev-vdW-DF2": 5.74, "r²SCAN+rVV10": 6.42, "optB88-vdW": 5.67, "RPBE": 7.51}, "in_rev-vdW-DF2": {"copies_by_their_bonds": {"Mo to 1 Mo and 2 Si": 4, "Mo to 2 Mo and 2 Si": 2, "C to 1 Mo; H to 1 Mo; Mo to 2 Mo and 2 Si": 1, "Mo to 2 Mo and 3 Si": 1}, "bonds_to_the_slab_Å": {"C–Mo": "2.39", "H–Mo": "1.97", "Mo–Mo": "2.52 to 3.43", "Mo–Si": "2.39 to 3.18"}, "to_the_nearest_other_copy_Å": "2.37 to 3.01", "contacts_of_bonding_length_between_copies": {"Mo–Mo": 7, "C–Mo": 5, "H–Mo": 1}, "mean_bader_charge_e": 0.03, "work_function_eV": 3.53, "largest_move_of_a_slab_atom_Å": 0.27, "structure_Å": "Mo 7.93 2.04 2.23; C 7.98 1.56 4.59; C 6.62 1.64 4.17; C 6.39 0.59 3.23; C 7.62 -0.11 3.07; C 8.60 0.49 3.90; Mo -0.70 6.55 2.31; C -0.75 5.88 4.67; C 0.18 5.08 3.98; C -0.53 4.37 2.97; C -1.91 4.72 3.06; C -2.04 5.70 4.08; Mo 8.35 9.18 2.43; C 8.10 7.71 4.12; C 9.27 8.48 4.45; C 8.83 9.79 4.73; C 7.42 9.85 4.58; C 6.96 8.56 4.22; Mo 8.25 6.62 1.97; C 7.40 4.80 5.29; C 8.48 4.43 4.49; C 8.02 4.35 3.12; C 6.65 4.82 3.12; C 6.27 5.03 4.46; Mo 2.06 7.82 2.04; C 3.09 8.49 4.12; C 3.87 8.87 3.01; C 4.27 7.67 2.32; C 3.67 6.55 3.02; C 2.95 7.07 4.12; Mo -2.81 8.30 1.87; C -0.85 9.29 5.32; C -1.61 9.77 4.24; C -1.05 9.30 3.05; C 0.15 8.50 3.35; C 0.20 8.56 4.82; Mo 2.58 0.17 1.93; C 1.38 1.76 3.22; C 2.00 0.94 4.18; C 3.41 1.07 4.03; C 3.66 2.03 3.01; C 2.40 2.47 2.52; Mo 10.21 1.38 2.00; C 11.20 0.92 5.81; C 11.36 2.05 4.99; C 11.77 1.60 3.71; C 11.87 0.18 3.74; C 11.50 -0.23 5.04"}}, {"copies": 9, "per_nm²": 5.6, "each_further_copy_eV": {"rev-vdW-DF2": 9.0, "r²SCAN+rVV10": 9.81, "optB88-vdW": 9.2, "RPBE": 12.05, "range": "3.05 eV, 30% of their mean size (0.81 eV without RPBE)", "signs": "agree"}, "mean_of_all_copies_eV": {"rev-vdW-DF2": 6.1, "r²SCAN+rVV10": 6.79, "optB88-vdW": 6.06, "RPBE": 8.02}, "in_rev-vdW-DF2": {"copies_by_their_bonds": {"Mo to 1 Mo and 2 Si": 4, "C to 1 Mo; H to 1 Mo; Mo to 2 Mo and 2 Si": 3, "Mo to 2 Mo and 2 Si": 1, "C to 1 Mo; Mo to 2 Mo and 2 Si": 1}, "bonds_to_the_slab_Å": {"C–Mo": "2.28 to 2.58", "H–Mo": "1.97 to 2.01", "Mo–Mo": "2.49 to 3.35", "Mo–Si": "2.37 to 2.87"}, "to_the_nearest_other_copy_Å": "2.25 to 2.79", "contacts_of_bonding_length_between_copies": {"Mo–Mo": 7, "H–Mo": 6, "C–Mo": 5}, "mean_bader_charge_e": -0.02, "work_function_eV": 3.82, "largest_move_of_a_slab_atom_Å": 0.25, "structure_Å": "Mo 0.21 1.19 2.19; C -0.34 0.89 4.58; C 1.03 1.21 4.54; C 1.69 0.19 3.77; C 0.74 -0.76 3.37; C -0.53 -0.29 3.79; Mo 2.58 8.04 1.89; C 1.65 7.35 4.09; C 1.00 6.87 2.91; C 0.43 8.00 2.23; C 0.84 9.17 2.95; C 1.52 8.74 4.12; Mo 11.51 -0.22 2.00; C 10.00 0.14 4.83; C 9.93 -0.64 3.62; C 9.40 0.19 2.56; C 9.10 1.49 3.20; C 9.50 1.39 4.58; Mo -2.67 7.63 1.94; C -2.28 9.37 3.47; C -2.32 8.16 4.19; C -3.61 7.56 4.01; C -4.37 8.43 3.16; C -3.54 9.54 2.84; Mo 5.46 1.17 2.30; C 6.19 -1.28 5.89; C 4.83 -0.88 6.17; C 4.53 0.21 5.40; C 5.68 0.54 4.54; C 6.70 -0.42 4.95; Mo 5.16 9.09 2.09; C 5.78 9.05 5.73; C 6.82 8.54 4.92; C 6.25 7.76 3.88; C 4.82 7.80 4.05; C 4.57 8.60 5.21; Mo 7.38 2.40 2.06; C 6.80 3.87 4.95; C 6.90 4.17 3.52; C 8.30 4.61 3.34; C 8.95 4.52 4.56; C 8.02 4.07 5.55; Mo 4.92 3.74 2.13; C 3.90 3.09 4.11; C 3.16 2.71 2.94; C 2.39 3.87 2.40; C 3.21 4.96 2.99; C 3.93 4.51 4.11; Mo -0.09 3.85 2.05; C -1.09 3.79 4.24; C -1.90 3.17 3.25; C -2.24 4.17 2.26; C -1.73 5.45 2.76; C -1.00 5.17 3.94"}}], "denser_layers": "The search stopped once further copies bound over 3.5 eV more weakly than a lone one on PET-MAD. Beyond 7 in the cell further copies bind over 3.5 eV more weakly than a lone one in rev-vdW-DF2, so those rows are forced packings. A real layer may saturate well before that.", "unevenness": "In rev-vdW-DF2 these counts lie above patches of a thinner and a denser layer: 2 (0.16 eV a cell), 5 (0.20 eV a cell), 8 (0.71 eV a cell). Either the copies gather into islands, or the cell or the search missed a lower arrangement.", "lower_structures": ["In rev-vdW-DF2, with 8 in the cell, a start in which a copy broke up ended 0.50 eV a cell lower, so that layer is at best metastable.", "In rev-vdW-DF2, with 9 in the cell, a start in which a copy broke up ended 0.19 eV a cell lower, so that layer is at best metastable."], "whether_the_methods_agree_on_further_copies": {"margin_eV": 0.05, "on_each_member's_sign": {"agree": 9, "disagree": 0}, "on_each_pair's_order": {"agree": 30, "disagree": 3, "too_close_to_tell": 3}}, "run_times": ["a search for a fragment's layers with the learned potential PET-MAD (207 atoms): 8,419 s on 16 vCPUs (Intel Xeon).", "anneals by molecular dynamics, and relaxations with a learned potential, and not DFT, 9 runs (119 to 207 atoms): 108 to 152 s each on one shared H100.", "relaxations with a learned potential, and not DFT, 9 runs (119 to 207 atoms): 2 to 4 s each on one shared H100.", "rev-vdW-DF2 relaxation of a slab in our DFT code, 38 runs (108 to 207 atoms): 53 to 2,351 s each on 16 vCPUs (AMD EPYC, Intel Xeon).", "rev-vdW-DF2 single point on a slab in our DFT code, with a search for lower electronic states, 9 runs (108 to 196 atoms): 44 to 2,235 s each on 16 vCPUs (AMD EPYC, Intel Xeon).", "r²SCAN+rVV10 single point on a slab in our DFT code, with a search for lower electronic states, 9 runs (108 to 196 atoms): 243 to 542 s each on 16 vCPUs (AMD EPYC, Intel Xeon).", "optB88-vdW single point on a slab in our DFT code, with a search for lower electronic states, 9 runs (108 to 196 atoms): 89 to 229 s each on 16 vCPUs (AMD EPYC, Intel Xeon).", "RPBE single point on a slab in our DFT code, with a search for lower electronic states, 9 runs (108 to 196 atoms): 102 to 226 s each on 16 vCPUs (AMD EPYC, Intel Xeon).", "a run of our DFT code that needed more memory (152 atoms): 1,614 s on 16 vCPUs (Intel Xeon).", "rev-vdW-DF2 single point on a slab in our DFT code, with a search for lower electronic states, 2 runs (152 to 207 atoms): 469 to 509 s each on 32 vCPUs (AMD EPYC, Intel Xeon).", "r²SCAN+rVV10 single point on a slab in our DFT code, with a search for lower electronic states (207 atoms): 637 s on 32 vCPUs (Intel Xeon).", "optB88-vdW single point on a slab in our DFT code, with a search for lower electronic states (207 atoms): 64 s on 32 vCPUs (AMD EPYC).", "RPBE single point on a slab in our DFT code, with a search for lower electronic states (207 atoms): 54 s on 32 vCPUs (AMD EPYC)."]}